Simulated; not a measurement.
{"formula": "Y2Sc3S7", "space_group": "C2/m", "property": "relaxed structure and formation energy", "method": {"name": "r²SCAN", "program": "dft", "known_error": "On compounds other than oxides and halides in our tests, it missed measured formation enthalpies by 0.06 eV per atom and volumes by 1.6% on average. Its competing phases and elements may have used any of our builds. Put on one zero, their energies agreed within 0.13 meV per atom in nine of ten, but about one magnetic run in fifty ended in another state."}, "notes": ["A learned potential took the relaxation's first steps, and DFT finished it. No distortion of lower symmetry was looked for, except any that an order of spins or orbitals brings, so the crystal may be unstable against one.", "The hull is built from a list of measured and predicted phases of these elements, in the same method. Most of those were relaxed by a learned potential and then loosely by DFT, which in a few left the potential's cell as it was.", "In our tests the cohesive energies of 22 transition metals missed by 0.4 eV per atom on average, and a compound carries its elements' errors in proportion.", "The states at the Fermi level are averaged over about 0.1 eV.", "A label such as Sc1 counts that element's sites, in the structure's order.", "The formation energy is relative to hcp Y (ferromagnetic in r²SCAN, unlike the real metal; the moments lower that metal by about 40 meV per Y atom), hcp Sc (ferromagnetic in r²SCAN, unlike the real metal; the moments lower that metal by about 40 meV per Sc atom) and orthorhombic S₈.", "Our list of phases has no other structure of this formula, so none was compared."], "values": {"formation_energy_eV_per_atom": -2.305, "energy_above_hull_meV_per_atom": 0, "cohesive_energy_eV_per_atom": 5.72, "band_gap_eV": 0.0, "states_at_fermi_level_per_eV_per_atom": 0.12, "unenhanced_sommerfeld_coefficient_mJ_per_K2_per_mol_of_atoms": 0.29, "density_g_per_cm3": 3.64, "volume_Å3_per_atom": 20.44, "magnetic_order": "none", "dimensions_of_bonding": 3, "is_polar": false, "nearest_neighbours_Å": {"Sc–S": 2.54, "Y–S": 2.73}, "neighbours": {"Y": "8 S (7 at 2.73 to 2.92 and 1 at 3.67 Å) [1 more S at 4.11 Å]", "Sc1 and Sc2": "6 S at 2.54 to 2.64 Å [ScS₆ octahedron, angles 86 to 94°]", "S1": "4 Sc at 2.55 Å and 2 Y at 3.67 Å", "S2": "2 Sc at 2.54 and 2.55 Å and 2 Y at 2.73 Å", "S3": "3 Sc (1 at 2.62 and 2 at 2.64 Å) and 2 Y at 2.88 Å", "S4": "2 Sc at 2.59 Å and 3 Y (2 at 2.81 and 1 at 2.92 Å)"}, "shortest_distances_of_other_pairs_Å": {"Sc–Sc": 3.52, "Y–Y": 3.7, "Y–Sc": 3.78}, "lowest_mixture_of_other_formulas": [{"formula": "Sc3S4", "space_group": "C2/m", "share_of_atoms": 0.583, "formation_energy_eV_per_atom": -2.217, "structure_is_by_analogy": true}, {"formula": "Y2S3", "space_group": "Ia-3", "share_of_atoms": 0.417, "formation_energy_eV_per_atom": -2.408, "structure_is_by_analogy": true}], "energy_above_that_mixture_meV_per_atom": -8}, "structure": {"cell": {"a": 12.186, "b": 3.699, "c": 11.249, "beta": 104.61}, "sites": [["Y", "4i", 0.3025, 0, 0.1942], ["Sc", "2a", 0, 0, 0], ["Sc", "4i", 0.1112, 0, 0.4263], ["S", "2d", 0, 0.5, 0.5], ["S", "4i", 0.0292, 0, 0.7839], ["S", "4i", 0.2616, 0, 0.6394], ["S", "4i", 0.3463, 0, 0.9508]], "relaxed_in": "r²SCAN", "before_relaxation": {"source": "a guess, made by putting other elements into another crystal's structure, and relaxing or resizing it with learned potentials", "space_group": "C2/m", "cell": {"a": 12.256, "b": 3.705, "c": 11.245, "beta": 104.71}, "sites": [["Y", "4i", 0.3036, 0, 0.1954], ["Sc", "2a", 0, 0, 0], ["Sc", "4i", 0.1129, 0, 0.4263], ["S", "2d", 0, 0.5, 0.5], ["S", "4i", 0.0306, 0, 0.784], ["S", "4i", 0.2621, 0, 0.6396], ["S", "4i", 0.3467, 0, 0.9511]]}}, "notes_on_the_results": {"notes": ["Through its 8 S, Y shares faces with 2 Y, edges with 2 Y and 8 Sc, and corners with 1 Y and 4 Sc. Through its 6 S, Sc1 shares edges with 6 Y and 2 Sc, and corners with 4 Y and 2 Sc (Sc–S–Sc 132°). Through its 6 S, Sc2 shares edges with 5 Y and 5 Sc, and corners with 2 Y and 3 Sc (Sc–S–Sc 132 to 180°).", "The Y₂S₃ in the mixture lies 9 meV per atom below a measured form, which is in space group P2_1/m (COD 4030479).", "The relaxed crystal is itself among the listed phases, one built by analogy with a form of Er₃Y₂S₇.", "No lower state came from starting with parallel spins."]}, "run_times": {"relaxation_and_ground_state": ["The learned potential PET-MAD, first guess at the structure, which DFT may not use (12 atoms): 12 s on 4 vCPUs (AMD EPYC).", "r²SCAN single point, 2 runs (12 atoms): 14 s (150 k-points, light settings) and 18 s (48 k-points, spin-polarised) on 4 vCPUs (AMD EPYC).", "r²SCAN single point, 3 runs (12 atoms): from 8 s (150 k-points, spin-polarised, light settings) to 14 s (432 k-points) on 16 vCPUs (AMD EPYC), summing to 31 s.", "r²SCAN relaxation (12 atoms, 160 k-points, 5 steps): 14 s on 16 vCPUs (AMD EPYC).", "r²SCAN single point with band energies (12 atoms, 225 k-points, bands at 262 k-points): 17 s on 16 vCPUs (AMD EPYC).", "Together these used 19 vCPU-minutes."]}}